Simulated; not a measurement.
{"title": "A matched pair for the selective deposition of Ru: Ru(tmm)(CO)₃, with no inhibitor, on TiN(100) and on SiO₂", "precursor": "Ru(tmm)(CO)₃ [tricarbonyl(trimethylenemethane)ruthenium]", "co-reactant": "H₂ [hydrogen]", "series": ["Selective deposition: Ru(tmm)(CO)₃ [tricarbonyl(trimethylenemethane)ruthenium], with no inhibitor, on two surfaces. The first is each member in turn, and the second is amorphous SiO₂ with 4.1 OH per nm²", "Selective deposition: each precursor, with no inhibitor, on two surfaces. The first is bare TiN(100), and the second is amorphous SiO₂ with 4.1 OH per nm²"], "method": "Plane-wave PAW DFT, on periodic slabs. Learned potentials quenched any glass and proposed the poses and paths, and r²SCAN+rVV10 refined the lowest, so it gives the structures, bond lengths and charges. The other functionals' energies are single points on those structures, with hybrids only where the slab has a gap. A lower pose or path may exist, and only a few sorts of first reaction were searched.", "known_errors": "Such calculations failed our test of whether they predict a measured selectivity. A kinetic rule, which we fixed beforehand, turned their energies into a call of growth on one surface, on the other, or with no selectivity. It was right for 22 of 50 published cases (44%), where always saying “no selectivity” is right for 25. Of the 25 selective cases it got 6 and had 3 backwards, and it called 9 of the other 25 selective. Where all the functionals agreed it was right for 19 of 38. On 24 further cases it got 11, as does that same guess. This tests the slabs, the energies and that rule together, and says nothing of any one energy's accuracy. The simpler comparisons of rates that are given here weren't tested themselves, and neither they nor the methods' agreement should be read as a forecast of whether or where a film grows. Each surface is one small, ideal patch, which is taken to stay as it is. A rate is that of the most reactive site that was found, however scarce, so a face with few such sites can seem as reactive as one with many. Steps, grain boundaries, dirt, later reactions, the precursor's decomposition in the gas and the growth of nuclei are left out, so a ratio of first steps' rates isn't a film's selectivity. This method's transition states missed our check against measurements: r²SCAN+rVV10 put 18 of 19, mostly of small molecules on silicon and metals, lower against the gas than experiments do, and was off by 0.38 eV on average (76% of their mean size, or 3.7 decades in a rate at 250 °C), and rev-vdW-DF2 by 0.30 eV (59%). A second check judged r²SCAN+rVV10's mean errors by pass marks that we fixed beforehand. Its measurements are mostly of small molecules, and its desorptions mostly of weakly bound ones, near 200 K. The 55 free-energy barriers to desorption from metals were 22% off, mostly too high, which passes, but is no better than guessing one value for all (rev-vdW-DF2 was 30% off, mostly too low, and misses). Without Au and Ag r²SCAN+rVV10's error is 32%, which would miss. The 31 on bare oxides and graphite were 18% off, which passes (rev-vdW-DF2 was 29% off, and misses). The 20 prefactors of desorption were 1.5 decades off, mostly too high, which only just passes, but is no better than guessing one value for all. The 16 free-energy barriers to a first reaction on metals were 26% off, mostly too low, which misses (rev-vdW-DF2 was 26% off, mostly too low, and misses). The 14 free-energy barriers to a layer's decomposition on metals were 51% off, mostly too high, which misses, and is no better than guessing one value for all (rev-vdW-DF2 was 50% off, and misses). The worst was four times too high, in a perfect layer that left its fragments no free site, and 3 more layers gave no value. The 10 chances that a precursor reacts at a collision were 4.2 decades off, too high in 8, which misses, and is no better than guessing one value for all (rev-vdW-DF2 was 4.0 decades off, too high in 8, and misses). About half of those references are our estimates from the dose that saturates a face, whereas the calculation is for its best site. The 12 chances that H₂ or CH₄ reacts at a collision with a metal were 1.6 decades off, too high in 12, which passes (rev-vdW-DF2 was 1.0 decades off, too high in 10, and passes). The 43 full layers' densities were 27% off, which misses. On metals the outcome was right for 42 of 43 molecules that react on heating, and 18 of 27 that leave whole, which misses. Another 5 of its slowest cases hadn't ended. No rate was checked for a precursor of Mo, Ru or Hf, on a native oxide, or for any precursor on a layer. The SiO₂ slab isn't in its lowest form. The values here count from the slab as it was prepared, unless they say otherwise.", "definitions": "Energies are electronic ones, in eV, with no zero-point term. A binding energy, a top and a reaction energy count from the surface and the molecule apart, and are negative where they lie lower. A reaction's top is its highest saddle, or what stands in for one, and its products may lie higher still. Its barrier is that top above the whole molecule's bound state, as it's given. No barrier was searched between that state and the gas or a path's start, so the desorption barrier is taken as the binding's size. A reaction's values are those of the site where its path was followed, and its product may lie lower at another. A table of the fastest reaction's rates takes each method's own fastest at each temperature. A star marks what is bound to the surface, and ·H a molecule or ligand that has taken up a hydrogen.", "rates": {"about": "Rates are by transition-state theory, from each named method's energies on r²SCAN+rVV10's structures, with a value for each temperature. The spread is the range of the methods' logarithms. rev-vdW-DF2 and optB88-vdW are close kin, so their agreement shows little. Gases are ideal, with their translation, rigid rotation, symmetry number and spin. Calculated vibrations are r²SCAN+rVV10's harmonic ones, of the whole molecule and of the surface's light atoms that it engages. A small imaginary one counts as real, and any under 50 cm⁻¹ is raised to that. Estimated vibrations come from a rule of ours, which turns a gas's rigid motions into soft vibrations and is fitted to calculated ones, so their prefactors are only typical ones. On 919 calculated states, most of them outside that fit, it misses the free energy's thermal part by 12% on average (about 13-fold in a rate at 280 °C), and by far more with bulky ligands, so it's shifted to match a like calculated state where there is one. Where H₂ meets a precursor's fragment, the estimate for a top or an added product is instead the median of the like calculated ones, which misses those by 7% on average. Every site is taken to cover 0.2 nm², to match the calculated one, to ignore its neighbours and to trap each molecule that strikes it while it's empty. Desorption follows from that by detailed balance. “At once” marks a constant over kT/h, about 10¹³ s⁻¹, where this theory fails and no spread is given. A reaction's rate is how fast an unreacted site is converted for good, if that were its only reaction. A product can fall back until its by-product leaves, or until a further step uses it up, which is assumed to take a second. Only the time that a site spends unreacted is counted, so a rate can exceed that step's. An H atom that splits off an arriving molecule on a metal is assumed not to return. The rate includes the wait for a molecule, so it can't exceed the collisions, and methods that all reach that limit may still differ on the barrier. Tunnelling, other conformers and a weakly bound molecule's free gliding are left out, so the spread isn't the whole error. These are single steps on an ideal face, and not rates of growth.", "celsius": [150, 250, 350], "pressures_Pa": {"precursor": 10, "co-reactant": 100}}, "surfaces": {"TiN(100)": {"is": "bare TiN(100)", "work_function_eV": {"r²SCAN+rVV10": 2.79}}, "SiO₂": {"is": "amorphous SiO₂ with 4.1 OH per nm²", "note": "This is one patch of 1.5 nm² of one glass, whose sites differ from each other and from other patches'. It has strained small rings, and hollows about 5 Å deep.", "its_form_here": "These are the values of another form of the surface, 0.02 eV below the prepared one in r²SCAN+rVV10, to which it relaxed once a molecule was taken off.", "slab's_band_edges_from_the_vacuum_eV": {"r²SCAN+rVV10": {"highest_filled": -7.92, "lowest_empty": -1.73}, "HSE06-D3(BJ)": {"highest_filled": -8.86, "lowest_empty": -1.55}}}}, "precursor_on_the_clean_surfaces": {"TiN(100)": {"cell": "1.16 nm², 104 atoms before the gas, 3×3 k-points and 540 eV", "whole_molecule": {"held_by": "2 bonds between its C and the face's Ti and 3 bonds between its O and the face's Ti", "shortest_distances_Å": {"its C to the face's Ti": 2.13, "its O to the face's Ti": 2.13}, "its_most_stretched_bond": "C–O, by 8%", "bader_charge_of_the_bound_molecule_e": -1.15, "binding_energy_eV": {"r²SCAN+rVV10": -1.53, "rev-vdW-DF2": -1.04, "optB88-vdW": -1.26, "spread": "0.49 eV (32%)"}, "vibrations": "calculated", "desorption": {"log10_prefactor_per_second_at_250_C": 19.3, "log10_rate_constant_per_second": {"r²SCAN+rVV10": [1.7, 5.1, 7.4], "rev-vdW-DF2": [7.6, 9.9, 11.4], "optB88-vdW": [5.0, 7.8, 9.6], "spread": [5.9, 4.8, 4.0]}}}, "fastest_reaction_by_r²SCAN+rVV10_at_250_C": {"equation": "Ru(tmm)(CO)₃ → Ru(tmm)(CO)₂* + CO*", "doubts": ["Some of these results are doubtful; see the notes after them."], "sort": "scission of its Ru–CO bond", "lengths_at_its_top_Å": {"Ru–C, parting": 2.74}, "bader_charge_of_the_gas's_atoms_at_its_end_e": -1.15, "barrier_eV": {"r²SCAN+rVV10": 0.76, "rev-vdW-DF2": 0.74, "optB88-vdW": 0.69, "spread": "0.07 eV (9%)"}, "top_eV": {"r²SCAN+rVV10": -0.77, "rev-vdW-DF2": -0.3, "optB88-vdW": -0.57, "spread": "0.47 eV (61%)"}, "reaction_energy_eV": {"r²SCAN+rVV10": -1.75, "rev-vdW-DF2": -1.32, "optB88-vdW": -1.57, "spread": "0.43 eV (25%)"}, "vibrations": "calculated", "log10_prefactor_per_second_at_250_C": 13.1, "notes_on_the_results": {"doubts": ["By r²SCAN+rVV10 at 250 °C its product mostly falls back, so its rate rests on the assumed further step, and would be higher if that is quicker, as when its parts move apart on the metal or one of them desorbs.", "Its reaction energy is that of a lower form of the product, to which no way was calculated."]}}, "other_reactions": [{"equation": "Ru(tmm)(CO)₃ → RuC₇H₆O₃*, with new covalent bonds", "r²SCAN+rVV10": {"top_eV": -0.92, "reaction_energy_eV": -1.32}, "notes_on_the_results": {"doubts": ["At 250 °C its product mostly falls back."]}}, {"equation": "Ru(tmm)(CO)₃ → C₇H₅O₃Ru* + H*, by C–H scission, with the H going to the face's N", "r²SCAN+rVV10": {"top_eV": 0.39, "reaction_energy_eV": 0.11}, "notes_on_the_results": {"doubts": ["At 250 °C its product mostly falls back."]}}]}, "SiO₂": {"cell": "1.45 nm², 101 atoms before the gas, 1×1 k-points and 540 eV", "whole_molecule": {"held_by": "1 hydrogen bond between its O and the face's H", "shortest_distances_Å": {"its O to the face's H": 2.04}, "bader_charge_of_the_bound_molecule_e": 0.04, "binding_energy_eV": {"rev-vdW-DF2": -0.73, "optB88-vdW": -1.06, "HSE06-D3(BJ)": -0.93, "ωB97M-V": -0.89}, "vibrations": "calculated", "desorption": {"log10_prefactor_per_second_at_250_C": 17.6, "log10_rate_constant_per_second": {"r²SCAN+rVV10": [8.8, 10.5, 11.6], "rev-vdW-DF2": [10.3, 11.7, 12.7], "optB88-vdW": [6.3, 8.5, 9.9], "HSE06-D3(BJ)": [7.9, 9.8, 11.0], "ωB97M-V": [8.4, 10.2, 11.4], "spread": [4.0, 3.2, 2.8]}}}, "fastest_reaction_by_r²SCAN+rVV10_at_250_C": {"equation": "O–H* + Ru(tmm)(CO)₃ → O–Ru(CO)₃(tmm·H)*", "doubts": ["Some of these results are doubtful; see the notes after them."], "sort": "addition of the face's O–H to its tmm ligand and its Ru", "lengths_at_its_top_Å": {"O–H, parting": 1.51, "H–C, forming": 1.3, "Ru–O, forming": 3.41}, "bader_charge_of_the_gas's_atoms_at_its_end_e": 0.73, "barrier_eV": {"r²SCAN+rVV10": 1.03, "rev-vdW-DF2": 0.96, "optB88-vdW": 0.96, "HSE06-D3(BJ)": 1.05, "ωB97M-V": 1.02, "spread": "0.09 eV (9%)"}, "top_eV": {"r²SCAN+rVV10": 0.17, "rev-vdW-DF2": 0.24, "optB88-vdW": -0.1, "HSE06-D3(BJ)": 0.12, "ωB97M-V": 0.13, "spread": "0.34 eV (200%)"}, "reaction_energy_eV": {"r²SCAN+rVV10": -1.23, "rev-vdW-DF2": -1.05, "optB88-vdW": -1.39, "HSE06-D3(BJ)": -1.19, "ωB97M-V": -1.33, "spread": "0.34 eV (28%)"}, "vibrations": "calculated", "log10_prefactor_per_second_at_250_C": 12.0, "notes_on_the_results": {"doubts": ["By r²SCAN+rVV10 at 250 °C its product mostly falls back, so its rate rests on the assumed further step, and would be higher if that is quicker.", "Its reaction energy is that of a lower form of the product, to which no way was calculated."]}}, "other_reactions": [{"equation": "Ru(tmm)(CO)₃ → Ru(tmm)(CO)₂* + CO", "doubts": ["Some of these results are doubtful; see the notes after them."], "r²SCAN+rVV10": {"top_eV": 1.03, "reaction_energy_with_the_by_product_in_the_gas_eV": 0.93}, "notes_on_the_results": {"doubts": ["Its saddle is very loose, or another motion's."]}}]}}, "co_reactant_on_the_clean_surface": {"TiN(100)": {"cell": "1.16 nm², 104 atoms before the gas, 3×3 k-points and 510 eV", "whole_molecule": {"held_by": "no bond or hydrogen bond, going by distances", "shortest_distances_Å": {"its H to the face's Ti": 2.24}, "bader_charge_of_the_bound_molecule_e": -0.02, "binding_energy_eV": {"r²SCAN+rVV10": -0.18, "rev-vdW-DF2": -0.12, "optB88-vdW": -0.13, "spread": "0.06 eV (33%)"}, "vibrations": "calculated", "desorption": {"log10_rate_constant_per_second": {"r²SCAN+rVV10": ["at once", "at once", "at once"], "rev-vdW-DF2": ["at once", "at once", "at once"], "optB88-vdW": ["at once", "at once", "at once"]}}}, "fastest_reaction_by_r²SCAN+rVV10_at_250_C": {"equation": "H₂ → H* + H*, on the face's metal atoms", "doubts": ["Some of these results are doubtful; see the notes after them."], "sort": "scission of its H–H bond on the face's metal atoms", "lengths_at_its_top_Å": {"H–H, parting": 1.4}, "bader_charge_of_the_gas's_atoms_at_its_end_e": -1.01, "barrier_eV": {"r²SCAN+rVV10": 1.18, "rev-vdW-DF2": 1.27, "optB88-vdW": 1.26, "spread": "0.09 eV (8%)"}, "top_eV": {"r²SCAN+rVV10": 1.01, "rev-vdW-DF2": 1.16, "optB88-vdW": 1.13, "spread": "0.15 eV (15%)"}, "reaction_energy_eV": {"r²SCAN+rVV10": 0.34, "rev-vdW-DF2": 0.64, "optB88-vdW": 0.52, "spread": "0.30 eV (88%)"}, "vibrations": "calculated", "log10_prefactor_per_second_at_250_C": 12.2, "notes_on_the_results": {"doubts": ["By r²SCAN+rVV10 at 250 °C its H could return within a second, so its rate holds only if that H is carried off."]}}, "log10_rate_of_the_fastest_reaction_per_site_per_second": {"r²SCAN+rVV10": [-7.3, -5.1, -3.6], "rev-vdW-DF2": [-9.1, -6.6, -4.8], "optB88-vdW": [-8.8, -6.3]}, "other_reactions": [{"equation": "H₂ → H* + H*, with one H going to the face's N", "r²SCAN+rVV10": {"top_eV": 0.68, "reaction_energy_eV": 0.59}, "notes_on_the_results": {"doubts": ["At 250 °C its product mostly falls back."]}}]}}, "comparison": {"about": "These are calculated steps on ideal slabs, and no forecast of whether or where a film grows, even where the methods agree. A rule that we built on such steps called 22 of 50 published cases of selective deposition rightly (44%), where always saying “no selectivity” gets 25. What follows comes from the same states as the rates above. The precursor's uptake is how often an empty site gains it for at least a second. Where the bound molecule stays that long, every collision is assumed to count, less any that a calculated saddle before that state turns back. Otherwise it's the collisions times the chance of its likeliest reaction that leaves its central atom there. It has a range where a product can fall back or carry that atom off, or where the whole molecule, if it ignored its neighbours, would fill most sites but leaves within a second, as the further step that uses that state up takes a second or no time. Where r²SCAN+rVV10 has a by-product leave within that second, its calculated exit is the further step, and gives no range.", "log10_of_the_precursor's_uptake_on_TiN(100)_over_that_on_SiO₂": {"r²SCAN+rVV10": [7.6, "6.8 to 8.0", "3.2 to 9.5"], "rev-vdW-DF2": ["5.3 to 7.1", "2.6 to 7.3", "0.3 to 8.0"], "optB88-vdW": [4.2, "1.8 to 5.7", "-0.4 to 6.8"], "spread": [3.4, 5.0, 3.6]}, "at_250_C": "By r²SCAN+rVV10, on TiN(100) the precursor is taken up by reacting (Ru(tmm)(CO)₃ → Ru(tmm)(CO)₂* + CO*), at about 10^3 s⁻¹, or at about 10^4 s⁻¹ if the product of another path (Ru(tmm)(CO)₃ → RuC₇H₆O₃*, with new covalent bonds), which can fall back, is used up at once. On SiO₂ the precursor is taken up by reacting (O–H* + Ru(tmm)(CO)₃ → O–Ru(CO)₃(tmm·H)*), at about 10^-4 s⁻¹. Its calculated uptake is at least tenfold faster on TiN(100) by all 3 methods."}, "run_times": {"about": "Measured hours of all the calculations that this pair draws on, most of which other records share. A card is a GPU.", "programs": ["dft", "dft", "PET-MAD-S 1.6.0", "dft-python", "simple-dftd3 1.7"], "r²SCAN+rVV10": {"core_hours": 655.94, "card_hours": 0.11}, "rev-vdW-DF2": {"core_hours": 53.87}, "optB88-vdW": {"core_hours": 50.88}, "HSE06-D3(BJ)": {"core_hours": 5.19, "card_hours": 0.09}, "ωB97M-V": {"core_hours": 29.33, "card_hours": 0.23}, "searches, and other runs": {"core_hours": 245.07, "card_hours": 0.19}}}